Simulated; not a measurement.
{"formula": "CeB2C", "space_group": "R-3m", "property": "Bader charges", "method": {"name": "r²SCAN, with Bader's analysis of the density", "program": "our DFT code", "known_error": "In our tests on over 100 crystals, our DFT code's and VASP's mean charges of an element differed by 0.01 e in the median, and by about 0.3 e at most, in perchlorates, where our DFT code's match a calculation with all the electrons."}, "notes": ["A Bader charge is not an oxidation state: in a salt it's usually smaller, and in an alloy it also counts how the atoms share the space.", "Our own script averages the atoms' charges, and gives any maximum of the density on a bond between two like atoms of a non-metal or metalloid to those atoms.", "Electrons between the atoms, as in an electride, count as an atom's unless the density has a maximum there.", "The remaining notes are on the crystal's structure and ground state.", "r²SCAN leaves the 4f electron of trivalent Ce at the Fermi level, which can make an insulator a metal. A partly filled 4f shell has several states in r²SCAN, and a calculation can end in one that is up to 0.1 eV per atom above the lowest.", "r²SCAN can give a metal moments that are too large, or that the real one lacks, and can choose the wrong order."], "caution": "The crystal's structure or ground state is in some doubt; see the notes after the results.", "values": {"mean_charges_e": {"Ce": 1.66, "B": 0.35, "C": -2.36}, "mean_basin_volumes_Å3": {"Ce": 18.0, "B": 7.9, "C": 13.8}}, "structure": {"cell": {"a": 6.617, "c": 11.304}, "sites": [["Ce", "3a", 0, 0, 0], ["Ce", "6c", 0, 0, 0.3126], ["B", "18g", 0.2754, 0, 0.5], ["C", "9d", 0.5, 0, 0.5]], "relaxed_in": "r²SCAN", "starting_structure": "a measured one from the Crystallography Open Database"}, "ground_state": {"method": "r²SCAN", "program": "our DFT code", "energy_above_hull_meV_per_atom": 0, "magnetic_order": "antiferromagnetic"}, "notes_on_the_results": {"notes": ["The remaining notes are on the crystal's structure and ground state.", "Learned potentials relaxed some other structures of this formula and put them higher, and DFT didn't calculate them, so one may still be lower."]}, "run_times": {"this_property": ["Our DFT code, r²SCAN single point with Bader charges (24 atoms, 320 k-points, spin-polarised): 45 s on 16 vCPUs (AMD EPYC)."]}}